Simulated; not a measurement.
{"formula": "Pd7SnSb2", "space_group": "I4/mmm", "property": "Mössbauer parameters", "of": {"nucleus": "119Sn"}, "method": {"name": "r²SCAN", "program": "dft", "known_error": "In our tests its isomer shifts missed 27 measured ones by 0.12 mm/s on average, and its splittings were typically a quarter off, and too large for tin(II)."}, "notes": ["The parameters are for atoms at rest. Velocities are for the γ ray of 23.87 keV. The splitting has the sign of eQVzz, for the excited level's tabulated quadrupole moment Q of −132 mb (Stone, IAEA, INDC(NDS)-0833, 2021).", "The isomer shift is against CaSnO₃ or SnO₂, from the density at the nucleus by a straight line that is fitted to the measured shifts of 27 sites. How well it ranks similar crystals hasn't been tested.", "Spin–orbit coupling is left out, which can move the gradients at and beside Sn and Sb. In our tests it moved some heavy elements' by next to nothing, and Bi's in Bi₂Se₃ by over half."], "values": {"sites": {"Sn": {"isomer_shift_mm_per_s": 1.6, "quadrupole_splitting_mm_per_s": 0.18, "Vzz_1e21_V_per_m2": -2.21, "asymmetry": 0, "Vzz_axis": "along c"}}}, "structure": {"cell": {"a": 4.025, "c": 22.144}, "sites": [["Pd", "2a", 0, 0, 0], ["Pd", "4d", 0, 0.5, 0.25], ["Pd", "8g", 0, 0.5, 0.0899], ["Sn", "2b", 0, 0, 0.5], ["Sb", "4e", 0, 0, 0.1687]], "relaxed_in": "r²SCAN", "starting_structure": "a calculated one from the Alexandria database"}, "ground_state": {"method": "r²SCAN", "program": "dft", "energy_above_hull_meV_per_atom": 30, "magnetic_order": "none"}, "notes_on_the_results": {"notes": ["By Löwdin's projections, Sn's valence shell holds 1.41 s and 2.62 p electrons, of which the p orbital along the axis of Vzz holds 0.92 electrons, and the two across it 0.85 each on average. These counts move charge from anions to cations, so they compare only between sites with like neighbours, and to about 0.03 electron. In our tests an imbalance of under 0.2 electron followed the gradient poorly. In a few test crystals an s electron was worth about +3.6 mm/s of shift, and a p electron −0.4."]}, "run_times": {"this_property": ["r²SCAN single point with electric field gradients (10 atoms, 2,304 k-points): 18 s on 16 vCPUs (AMD EPYC).", "r²SCAN single point with electric field gradients (10 atoms, 1,024 k-points): 37 s on 4 vCPUs (AMD EPYC).", "r²SCAN single point (10 atoms, 576 k-points): 31 s on 4 vCPUs (AMD EPYC).", "Together these used 9.3 vCPU-minutes."]}}